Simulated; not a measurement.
{"formula": "La5IrGe2", "space_group": "Pbam", "property": "electric field gradients and quadrupole couplings", "method": {"name": "r²SCAN", "program": "dft", "known_error": "These runs use the DFT code's usual PAW data, as the ground state did."}, "notes": ["The gradients are for atoms at rest. Vzz is the tensor's principal value of largest size. A coupling is the size of eQVzz/h, for the isotope's tabulated quadrupole moment Q (Stone, IAEA, INDC(NDS)-0833, 2021). A site's number counts its element's sites in the structure's order.", "Spin–orbit coupling is left out, which can move the gradients at and beside Ir. In our tests it moved some heavy elements' by next to nothing, and Bi's in Bi₂Se₃ by over half.", "At La1, La2, La3 and Ge, a coarser mesh of k-points may change the gradient by up to a quarter, or by 0.04 × 10²¹ V/m² where it is small.", "The gradients are those of the magnetic state, whose order, uneven filling of the orbitals or slight distortion can give a site a gradient or an asymmetry that the structure's symmetry forbids. Where it makes a site's atoms differ, the largest is given. An NQR line leaves out the hyperfine field of that order, which would split it."], "caution": "Some of these results are doubtful; see the notes after them.", "structure": {"cell": {"a": 8.114, "b": 12.727, "c": 4.549}, "sites": [["La", "2a", 0, 0, 0], ["La", "4g", 0.1599, 0.2891, 0], ["La", "4h", 0.1838, 0.5686, 0.5], ["Ir", "2c", 0, 0.5, 0], ["Ge", "4h", 0.0617, 0.8299, 0.5]], "relaxed_in": "r²SCAN", "starting_structure": "a calculated one from the Alexandria database"}, "values": {"sites": {"La1": {"Vzz_1e21_V_per_m2": 25.2, "asymmetry": 0.36, "isotope": "139La", "quadrupole_coupling_size_MHz": 126, "highest_NQR_line_MHz": 26.5}, "La2": {"Vzz_1e21_V_per_m2": 10.5, "asymmetry": 0.59, "isotope": "139La", "quadrupole_coupling_size_MHz": 52.3, "highest_NQR_line_MHz": 10.8}, "La3": {"Vzz_1e21_V_per_m2": -5.8, "asymmetry": 0.47, "isotope": "139La", "quadrupole_coupling_size_MHz": 28.9, "highest_NQR_line_MHz": 6.04}, "Ir": {"Vzz_1e21_V_per_m2": 26.4, "asymmetry": 0.96, "Vzz_axis": "along c", "isotope": "191Ir", "quadrupole_coupling_size_MHz": 521, "highest_NQR_line_MHz": 298}, "Ge": {"Vzz_1e21_V_per_m2": -3.44, "asymmetry": 0.87, "isotope": "73Ge", "quadrupole_coupling_size_MHz": 16.3, "highest_NQR_line_MHz": 2.54}}}, "ground_state": {"method": "r²SCAN", "program": "dft", "energy_above_hull_meV_per_atom": 15, "magnetic_order": "ferromagnetic", "kind_of_order_is_decided_in_this_method": false}, "notes_on_the_results": {"notes": ["By Löwdin's projections in the DFT code, Ir's d orbitals hold 8.00 electrons, and dxy + dx²−y² − (dxz + dyz)/2 − dz² is +0.02, with z along the axis of Vzz. These counts move charge from anions to cations, so they compare only between sites with like neighbours, and to about 0.03 electron. A positive imbalance makes Vzz more positive, but uneven p orbitals, which aren't counted, often outweigh it.", "The gradient at Ir is less sure than the known error says.", "Where the asymmetry is near 1, Vzz's sign and axis say little.", "The remaining notes are on the crystal's structure and ground state.", "The crystal lies 15 meV per atom above another structure of this formula, one built by analogy with a form of Ce₅IrGe₂, in space group Pnma.", "The magnetic order is undecided, since a rougher run with opposed spins, which are slight within the atomic spheres, ended near or below parallel spins and wasn't followed up. DFT often gives a metal weak moments that the real one lacks, so this one's may not be real."]}, "run_times": {"this_property": ["r²SCAN single point with electric field gradients (16 atoms, 432 k-points, spin-polarised): 5.3 min on 16 vCPUs (Intel Xeon).", "r²SCAN single point with electric field gradients on a coarser k-mesh as a check (16 atoms, 192 k-points, spin-polarised): 3.1 min on 16 vCPUs (Intel Xeon).", "r²SCAN single point (16 atoms, 192 k-points, spin-polarised): 99 s on 16 vCPUs (Intel Xeon).", "Together these used 2.7 vCPU-hours."]}}